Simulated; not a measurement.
{"formula": "BaO2", "space_group": "I4/mmm", "property": "a calculation that gave no result", "of": {"calculation": "a search for hops in a learned potential", "settings": {"ion": "Ba", "by": "interstitial"}}, "method": {"name": "a search for hops in a learned potential, for the crystal as relaxed in r²SCAN", "program": "UPET 0.3.1, and the DFT code"}, "notes": ["The remaining notes are on the crystal's structure and ground state.", "The gap in r²SCAN is typically 20 to 30% too narrow, by our tests."], "caution": "The crystal's structure or ground state is in some doubt; see the notes after the results.", "structure": {"cell": {"a": 3.81, "c": 6.858}, "sites": [["Ba", "2a", 0, 0, 0], ["O", "4e", 0, 0, 0.3921]], "relaxed_in": "r²SCAN", "starting_structure": "a measured one from the Crystallography Open Database"}, "ground_state": {"method": "r²SCAN", "program": "dft", "energy_above_hull_meV_per_atom": 0, "magnetic_order": "none"}, "notes_on_the_results": {"notes": ["No barrier is given for interstitial Ba, since the search in the learned potential failed to reach the saddle of a hop that may decide the barrier, and a second search, in PET-OMat, gave no sound path either. So DFT had no sound path to calculate. The search ran in the learned potential PET-MAD, in a supercell of 48 atoms that repeats every 10.3 Å, with the crystal's lattice held. The interstitial and its saddles were then relaxed again in a cell of 288 atoms (17.4 Å), whose energies are given. The potential has no notion of charge. The interstitial is at (0.00, 0.50, 0.25), with 8 O at 2.48 to 2.68 Å and 4 Ba at 3.12 Å. Energies are counted from the interstitial's lowest form. The lowest hop is one in which 2 atoms move together, by 2.56 and 2.56 Å, with its saddle at 0.84 eV in the smaller cell. A saddle that is given only for the smaller cell couldn't be followed into the larger. Of 8 candidate hops, 2 were followed to a saddle, and 1 of those proved to be several hops in a row. As the potential relaxes them, without DFT, the hops that it followed to a saddle cross the crystal in all three directions at 0.84 eV, which is at best an upper limit. That figure doesn't count as a value. Halfway along, and roughly relaxed by the potential in the smaller cell, one hop whose saddle wasn't reached lies at 0.31 eV. The search broke down there, so that is no result. Its band had its highest image at 4.55 eV when given up, which is no result either. The search was then repeated with PET-OMat as the potential. As the potential relaxes them, without DFT, the hops that it followed to a saddle cross the crystal in the ab plane at 1.97 eV, which fails a check and may be far off. That figure doesn't count as a value. Halfway along, and roughly relaxed by the potential in the smaller cell, one hop whose saddle wasn't reached lies at 0.22 eV. The search broke down there, so that is no result. Its band had its highest image at 4.03 eV when given up, which is no result either. Every barrier, place, length and energy here, but the perfect crystal's, comes from structures that the learned potential relaxed and DFT didn't. Fixed settings of the search for hops, unless a run says otherwise: BFGS relaxes the defect's forms to 0.015 eV/Å or for 150 steps, whichever comes first. A band starts with 5 to 9 images between its ends, and has springs of 1 eV/Å² and the improved tangent. FIRE moves it to 0.3 eV/Å or for 25 steps, and then, with its top image climbing and looser limits for the others, to 0.04 eV/Å or for 80 steps. A band that passes a resting place is split there. A top image that hasn't settled is then moved on its own, by BFGS. A hop is given up if its ends relax to other places, if over 0.12 eV/Å is left on its top image, or if an atom jumps over 2.2 Å between images. In a larger cell BFGS relaxes each form and saddle to 0.01 eV/Å or for 110 steps, with a saddle kept from moving along its band. Any band still running 120 minutes into the search is stopped, and so is any relaxation at 180 minutes. Within one search, any second potential only recalculates the energies, with no atom moved, and its figures aren't given here.", "The remaining notes are on the crystal's structure and ground state.", "Learned potentials relaxed some other structures of this formula and put them higher, and DFT didn't calculate them, so one may still be lower."]}, "run_times": {"this_calculation": ["The learned potential PET-MAD, relaxations and nudged elastic bands for an interstitial's hops (49 atoms, at least 2 paths, minima and saddles relaxed again with 289 atoms): 11 min on 16 vCPUs (AMD EPYC).", "The learned potential PET-OMat, relaxations and nudged elastic bands for an interstitial's hops (49 atoms, at least 1 path, minima and saddles relaxed again with 289 atoms): 5.8 min on 16 vCPUs (AMD EPYC).", "Together these used 4.4 vCPU-hours."]}}